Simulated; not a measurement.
{"formula": "CoNi2Pt", "space_group": "I-4m2", "property": "optical response and colour of a metal", "method": {"name": "r²SCAN", "program": "dft", "known_error": "In our tests on 21 metals, its reflectance near 633 nm missed the measured one by 4 percentage points in the median, but by 19 to 28 in copper, TiN and AuAl₂, and in an earlier test by 38 in VN."}, "notes": ["The spectrum is that of independent particles, without local fields or spin–orbit coupling. The free electrons' damping isn't calculated, but taken as 0.1 eV. The transitions between bands are smeared by 0.1 eV, and their lifetimes, which would smooth peaks and dips, are left out.", "A reflectance is a flat surface's at normal incidence, and the colour is that of its mirror reflection in daylight. They and ε are means over polarisations. The film is free-standing and has that mean ε, and the sunlight is AM1.5G. The sphere is far smaller than the wavelength, and a value for a range is a mean over photon energy.", "These are the figures of the magnetic order that is given, and can change much with that order. The plasma energy and colour can be far off if the moments are false.", "The lowest plasmon is taken as the first energy at which ε₁ rises through zero with an ε₂ under 2, or under 5 if that zero is sharp.", "The remaining notes are on the crystal's structure and ground state.", "r²SCAN puts the magnetic metals Cr, Fe and Co too low in energy beside many of their compounds, so one that has been made can seem unstable, most of all where that element is among its competing phases.", "r²SCAN can give a metal moments that are too large, or that the real one lacks, and can choose the wrong order."], "values": {"unscreened_plasma_energy_of_free_electrons_eV": 5.93, "least_unscreened_plasma_energy_over_polarisations_eV": 5.78, "polarisation_of_plasmon_and_onset": "none, as they are those of the mean ε", "lowest_plasmon_eV": null, "interband_onset_eV": null, "reflectance_percent": {"450 nm": 67, "550 nm": 68, "633 nm": 67, "650 nm": 67}, "permittivity_at_633_nm": {"ε1": -10, "ε2": 31}, "interband_ε2": {"0.5 eV": 88, "0.75 eV": 53, "1 eV": 36, "1.25 eV": 32, "1.5 eV": 34, "2 eV": 30, "3 eV": 13, "5 eV": 5.6}, "plasmonic_quality_−ε1/ε2_at_633_nm": 0.34, "colour_CIELAB": {"L*": 86, "a*": -1, "b*": 1, "C*": 2}, "sunlight_absorbed_by_an_opaque_piece_percent": 30, "daylight_through_a_10_nm_film_percent": 15, "width_of_hyperbolic_range_eV": 0.0, "absorption_of_a_small_sphere_in_water_um2_per_um3": {"400 to 700 nm": 11, "700 to 1350 nm": 3.8}, "mean_interband_ε2_from_800_to_2500_nm": 44}, "structure": {"cell": {"a": 3.635, "c": 7.239}, "sites": [["Co", "2a", 0, 0, 0], ["Ni", "2b", 0, 0, 0.5], ["Ni", "2c", 0, 0.5, 0.25], ["Pt", "2d", 0, 0.5, 0.75]], "relaxed_in": "r²SCAN", "starting_structure": "a calculated one from the Alexandria database"}, "ground_state": {"method": "r²SCAN", "program": "dft", "energy_above_hull_meV_per_atom": 19, "magnetic_order": "ferromagnetic"}, "notes_on_the_results": {"notes": ["The free electrons' plasma energy is 5.93 eV (6.0 across c and 5.8 along c). The mean ε₁ first rises through zero at 8.13 eV, but with an ε₂ of 3.3 that is too damped to count as a plasmon. With such a loss a zero counts only if its width is under a fifth of its energy, and this one's width is more than that energy. The mean ε has no plasmon up to 24 eV.", "The mean ε₂ of the transitions between bands is already over 1 at 0.3 eV, the lowest energy that is looked at, so no onset is given.", "The absorption of a small sphere of it in water has no strong, clear peak between 0.5 and 5 eV, but rises to 94 μm² per μm³ by 5 eV. The sphere's plasmon needs ε₁ near −3.5 and a small ε₂.", "From 7.74 eV to 8 eV, the highest that is looked at, ε₁ is negative for one polarisation and positive for another. But to count as hyperbolic it has to be larger in size than ε₂ in both, and no such range is 0.05 eV wide. Within that stretch it comes nearest at 7.87 eV, where ε is −0.29 + 3.3i across c and 0.29 + 3.2i along c."]}, "run_times": {"this_property": ["r²SCAN single point with independent-particle optics (4 atoms, 4,500 k-points, 2,250-point k-mesh for the optics, 76 bands, k·p interpolation between the k-points, spin-polarised): 2.3 min on 4 vCPUs (AMD EPYC)."]}}